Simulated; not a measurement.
{"formula": "RbHoSnI6", "space_group": "P312", "property": "effective masses", "method": {"name": "r²SCAN+rVV10 without spin–orbit coupling or phonons, as the bare bands' conductivity masses, averaged over each edge's carriers at 300 K", "program": "Our DFT code and BoltzTraP2 26.3.1"}, "notes": ["A carrier's mass is the harmonic mean over directions.", "The distance to the next band is the least at one k-point, among the states within 0.1 eV of the edge.", "Spin–orbit coupling on its heavy atoms can change the masses markedly.", "Real 4f levels, which are left out, can lie within the gap, and then take the place of a band edge.", "Coordinates of k are in the reciprocal axes of the conventional cell.", "The remaining notes are on the crystal's structure and ground state.", "Ho is calculated as trivalent, with its 4f electrons held in the core, so their moment and levels are left out. Its PAW file is pslibrary's, regenerated with an added f projector that was set by agreement with VASP.", "The gap in r²SCAN+rVV10 is usually too narrow, but the 4f levels that are left out, above all Pr's and Tb's, can really lie inside a wide gap, and make the real one narrower still.", "With spin–orbit coupling a gap in r²SCAN+rVV10 is usually too narrow, so it needn't be nearer the real one than the gap without.", "The ground state's values with spin–orbit coupling are our DFT code's without it, plus the changes that VASP finds in r²SCAN, since our DFT code can't add it with our PAW files that hold 4f electrons in the core."], "caution": "Some of these results are doubtful; see the notes after them.", "values": {"electron_mass_mₑ": 2.6, "electron_masses_by_direction_mₑ": {"in the ab plane": 2.1, "along c": 4.3}, "electron_density_of_states_mass_mₑ": 3.3, "effective_density_of_conduction_states_at_300_K_per_cm3": 1.5e+20, "conduction_bottom_at": "near k = (0.67, −0.33, 0.27)", "distance_to_the_next_conduction_band_eV": 0.12, "hole_mass_mₑ": 4.4, "hole_masses_by_direction_mₑ": {"in the ab plane": 4.8, "along c": 3.7}, "hole_density_of_states_mass_mₑ": 5.4, "effective_density_of_valence_states_at_300_K_per_cm3": 3.1e+20, "valence_top_at": "near k = (0.67, −0.33, 0.27)", "distance_to_the_next_valence_band_eV": 0.66}, "structure": {"cell": {"a": 7.988, "c": 7.527}, "sites": [["Rb", "1a", 0, 0, 0], ["Ho", "1d", "1/3", "2/3", 0.5], ["Sn", "1f", "2/3", "1/3", 0.5], ["I", "6l", 0.0142, 0.379, 0.2643]], "relaxed_in": "r²SCAN+rVV10", "starting_structure": "a calculated one from the Alexandria database"}, "ground_state": {"method": "r²SCAN+rVV10", "program": "our DFT code", "energy_above_hull_meV_per_atom": 32, "magnetic_order_without_4f_moments": "none"}, "notes_on_the_results": {"notes": ["The remaining notes are on the crystal's structure and ground state.", "The ground state's band edges weren't searched for again with spin–orbit coupling, so its gap with that may be too wide."], "on_the_method": {"known_error": "We have no test on bands as narrow as its holes', whose masses depend strongly on the functional, and whose real carriers often hop as small polarons."}}, "run_times": {"this_property": ["Our DFT code, r²SCAN+rVV10 single point with band energies, 2 runs (9 atoms, 3×3×3 k-mesh): 18 s (bands at 1 k-point) and 24 s (bands at 24 k-points) on 4 vCPUs (Intel Xeon).", "Our DFT code, r²SCAN+rVV10 single point with band energies, 4 runs (9 atoms, 3×3×3 k-mesh): from 20 s (bands at 200 k-points) to 55 s (bands at 320 k-points) on 16 vCPUs (Intel Xeon), summing to 2.6 min.", "BoltzTraP2, band interpolation and Boltzmann transport (9 atoms, 5 bands, 337 irreducible k-points): 4 s on 4 vCPUs (AMD EPYC).", "Together these used 45 vCPU-minutes."]}}